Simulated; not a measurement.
{"formula": "Sc2TiO5", "space_group": "Cmc2_1", "property": "lattice thermal conductivity", "of": {"temperature_K": 300}, "method": {"name": "the phonons' Boltzmann equation with three-phonon, four-phonon and isotope scattering, and wave-like tunnelling between branches, on forces from r²SCAN", "program": "The DFT code, phono3py 4.13 and FourPhonon 1.3, with our own scripts for the force constants", "known_error": "In our test of r²SCAN near 300 K on 44 crystals that are bonded in three dimensions, it lay typically 13% above single crystals' measured values and 50% above polycrystals', and one in ten was off by a factor of 2."}, "notes": ["The crystal is taken as perfectly ordered, and any mixing of its elements on one kind of site, as in a solid solution, would usually lower the conductivity, and greatly if their masses differ widely.", "The conductivity is a mean over directions, for the perfect lattice as it is at 0 K, whether or not that survives to this temperature.", "The force constants were fitted to the forces in 86 randomly displaced supercells, with Born charges found by perturbation theory with r²SCAN.", "The strongest bonds set the cubic forces' share, which says little of a loosely held atom.", "The carriers' medians are weighted by the heat that each mode carries, and that of the free path needn't be the product of the other two. These medians follow whichever modes still carry the heat, so more scattering can raise them.", "Branches are counted from the lowest at each wavevector.", "The phonons' mesh has 550 wavevectors, and a listed mode's share of the heat is that of all its equivalent wavevectors together. The modes nearest Γ also stand for the longer waves that the mesh misses, so their shares, and those of the lowest frequencies, depend on the mesh.", "Tunnelling between branches is in the conductivity, and is left out of the shares of the heat and of the medians.", "The grains' walls are taken to scatter every phonon. The values by axis within one grain have the bulk crystal's tunnelling.", "An element's sites are numbered in the order in which the structure lists them.", "Wavevectors q are in the reciprocal axes of the conventional cell. After ≡ comes the shortest equivalent one.", "The remaining notes are on the crystal's structure and ground state.", "In a wide-gap oxide of Ti, V, Nb, Ta, Mo or W, the gap in r²SCAN is typically 0 to 15% below the measured edge of absorption, by our tests."], "structure": {"cell": {"a": 3.844, "b": 10.14, "c": 10.243}, "sites": [["Sc", "4a", 0, 0.1372, 0], ["Sc", "4a", 0, 0.1943, 0.3129], ["Ti", "4a", 0, 0.1331, 0.6226], ["O", "4a", 0, 0.037, 0.1824], ["O", "4a", 0, 0.054, 0.4551], ["O", "4a", 0, 0.2289, 0.805], ["O", "4a", 0, 0.3008, 0.4958], ["O", "4a", 0, 0.3148, 0.1332]], "relaxed_in": "r²SCAN", "starting_structure": "a calculated one from the Materials Project"}, "values": {"conductivity_W_per_m_K": 8.8, "conductivity_by_axis_W_per_m_K": {"a": 9.5, "b": 7.7, "c": 9.3}, "isotopically_pure_conductivity_W_per_m_K": 8.9, "conductivity_in_100_nm_grains_W_per_m_K": 5.7, "conductivity_by_axis_within_one_100_nm_grain_W_per_m_K": {"a": 6.5, "b": 4.7, "c": 5.8}, "frequency_below_which_heat_is_carried_in_100_nm_grains_cm-1": {"50%": 104, "90%": 308}, "percent_of_heat_by_the_lowest_three_branches_in_100_nm_grains": 60, "lattice_thermal_diffusivity_mm2_per_s": 3.6, "isochoric_heat_capacity_MJ_per_m3_K": 2.47, "heat_carriers": {"median_free_path_nm": 51, "median_speed_km_per_s": 4.2, "median_lifetime_ps": 8.9, "percent_of_heat_capacity_that_carries_half_the_heat": 0.68}, "frequency_below_which_heat_is_carried_cm-1": {"50%": 79, "90%": 249}, "percent_of_heat_by_frequency_cm-1": {"0 to 50": 27, "50 to 100": 37, "100 to 150": 16, "150 to 200": 6, "200 to 250": 4, "250 to 300": 3, "300 to 350": 2, "over 350": 5}, "percent_of_heat_by_branch": {"1": 36, "2": 23, "3": 15, "4": 4, "5": 3, "6": 1, "7 to 48": 19}, "modes_that_carry_the_most_heat": [{"branch": 1, "at": "q = (0, 1/5, 1/5)", "equivalent_wavevectors": 4, "frequency_cm-1": 37, "speed_km_per_s": 4.3, "lifetime_ps": 70, "percent_of_heat": 3.6}, {"branch": 1, "at": "q = (1/11, 0, 0)", "equivalent_wavevectors": 2, "frequency_cm-1": 24, "speed_km_per_s": 3.3, "lifetime_ps": 160, "percent_of_heat": 3.4}, {"branch": 1, "at": "q = (0, 0, 1/5)", "equivalent_wavevectors": 2, "frequency_cm-1": 32, "speed_km_per_s": 4.8, "lifetime_ps": 97, "percent_of_heat": 3.4}, {"branch": 1, "at": "q = (0, 1/5, 0)", "equivalent_wavevectors": 2, "frequency_cm-1": 20, "speed_km_per_s": 3.0, "lifetime_ps": 230, "percent_of_heat": 3.2}, {"branch": 2, "at": "q = (1/11, 0, 0)", "equivalent_wavevectors": 2, "frequency_cm-1": 37, "speed_km_per_s": 4.6, "lifetime_ps": 66, "percent_of_heat": 2.7}, {"branch": 3, "at": "q = (0, 1/5, 0)", "equivalent_wavevectors": 2, "frequency_cm-1": 59, "speed_km_per_s": 8.9, "lifetime_ps": 21, "percent_of_heat": 2.6}, {"branch": 2, "at": "q = (0, 1/5, 1/5)", "equivalent_wavevectors": 4, "frequency_cm-1": 47, "speed_km_per_s": 5.0, "lifetime_ps": 36, "percent_of_heat": 2.4}, {"branch": 3, "at": "q = (0, 0, 1/5)", "equivalent_wavevectors": 2, "frequency_cm-1": 56, "speed_km_per_s": 8.4, "lifetime_ps": 17, "percent_of_heat": 1.9}], "heat_capacity_weighted_anharmonic_linewidth_percent_of_frequency": 2.4, "cubic_forces_at_classical_thermal_displacements_percent_of_harmonic": 13, "four_phonon_percent_of_heat_carrying_phonons_scattering": 8, "tunnelling_percent_of_conductivity": 7}, "ground_state": {"method": "r²SCAN", "program": "dft", "energy_above_hull_meV_per_atom": 0, "magnetic_order": "none"}, "notes_on_the_results": {"notes": ["The conductivity would be 10% higher without four-phonon scattering, and 1% lower in the relaxation-time approximation.", "Our own correction for the longest sound waves, which phono3py's mesh samples poorly, gives 15% of the conductivity.", "Tunnelling isn't calculated again for the mean values without four-phonon scattering, with one isotope of each element and in grains, but is held at 0.63 W/(m K).", "By the fitted force constants, the lowest optical mode at Γ is 115 cm⁻¹, moving the atoms mostly along a, with 65% of its kinetic energy on Ti and 28% on O (12% on O1 and 12% on O2); and the lowest mode of the waves that double the cell, at the zone-boundary point q = (1, 0, 0) ≡ (0, 1, 0), is 71 cm⁻¹, moving the atoms mostly along a, with 43% of its kinetic energy on Sc (24% on Sc2 and 19% on Sc1), 31% on O and 27% on Ti.", "A separate calculation of its harmonic spectrum, by frozen waves, found no imaginary mode at its own wavevectors."]}, "run_times": {"this_property": ["Drawing of randomly displaced supercells: 2 s on 4 vCPUs (Intel Xeon).", "r²SCAN single point, 84 runs: from 9 s (64 atoms, 2×2×2 k-mesh) to 22 s (80 atoms, 8 k-points) on 16 vCPUs (AMD EPYC), summing to 20 min.", "r²SCAN single point, 6 runs (48 atoms): from 18 s to 20 s (both of those: 2×2×2 k-mesh) on 4 vCPUs (AMD EPYC), summing to 1.9 min.", "r²SCAN DFPT permittivity and Born charges with their ground state (16 atoms, 48 k-points, further k-points of its own for the field's response): 20 s on 4 vCPUs (AMD EPYC).", "phono3py and FourPhonon, phonon Boltzmann transport with three-phonon scattering and randomly sampled four-phonon processes, after a fit of force constants to given forces (16 atoms, 550 three-phonon q-points): 5.2 min on 16 vCPUs (AMD EPYC).", "Together these used 6.7 vCPU-hours."]}}